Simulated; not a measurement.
{"formula": "ScSbTe3", "space_group": "Pnma", "property": "point defect", "of": {"defect": "Zr on Sc's site"}, "method": {"name": "HSE06 supercell at one k-point, with the atoms held where r²SCAN+rVV10 left them after a search in PBEsol, and corrected for its size", "program": "VASP 6.6.1, with our DFT code for the band gap and the permittivities, and pydefect 0.10.1 for the correction", "known_error": "Twenty donors' levels were 0.13 eV from measured ones on average, but the eight deeper than 0.1 eV were 0.3 off and the worst 1.2."}, "notes": ["Charges from +1 to −3 were calculated, in a supercell of 60 atoms whose images lie 10.5 Å apart. There, at one mean-value k-point, away from Γ, VASP relaxed 18 defect structures with PBEsol, and then, with r²SCAN+rVV10, the best at each charge that the defect held. A relaxation stops, often at its first step in the second functional, once it is predicted to gain under 4 meV more in the first or 8 meV in the second, and that gain is counted. One that runs out of steps may have up to 50 meV left. The size correction (after Kumagai and Oba) uses a static permittivity of 19 to 35 by axis.", "Where Zr has a partly filled d or f shell, its levels are less sure, since its structures and spins come from semilocal functionals, and a hybrid too can misplace such a shell.", "Only the nearest neighbours are listed, so longer bonds may be left out.", "The remaining notes are on the crystal's structure and ground state.", "Without spin–orbit coupling, a narrow gap in r²SCAN+rVV10 of a compound of Sb, Te, Hg or Tl can be too wide as well as too narrow.", "With spin–orbit coupling a gap in r²SCAN+rVV10 is usually too narrow, so it needn't be nearer the real one than the gap without."], "caution": "The crystal's structure or ground state is in some doubt; see the notes after the results.", "values": {"host_band_gap_eV": 1.15, "stable_charges": [1, 0], "transition_levels": [{"charges": "+1/0", "above_valence_band_eV": 1.05, "below_conduction_band_eV": 0.1}]}, "structure": {"cell": {"a": 10.54, "b": 4.187, "c": 14.708}, "sites": [["Sc", "4c", 0.1518, 0.25, 0.0357], ["Sb", "4c", 0.047, 0.25, 0.6447], ["Te", "4c", 0.1666, 0.25, 0.4688], ["Te", "4c", 0.2885, 0.25, 0.2102], ["Te", "4c", 0.4944, 0.25, 0.6212]], "relaxed_in": "r²SCAN+rVV10", "starting_structure": "a calculated one from the Alexandria database"}, "ground_state": {"method": "r²SCAN+rVV10", "program": "our DFT code", "energy_above_hull_meV_per_atom": 21, "magnetic_order": "none"}, "notes_on_the_results": {"notes": ["VASP then ran HSE06 on four of the defect's structures and on the perfect cell, with the atoms held. Those are the states that were stable in r²SCAN or might become so, with any other spin that lay lowest in PBEsol but that neither of the two could hold, and the hybrid hasn't tested any other charge. The valence-band top is the perfect cell's highest level, moved by r²SCAN's step from its k-point to the true top, and the gap of 1.2 eV is HSE06's by our DFT code. These values leave out spin–orbit coupling, which narrows the ground state's gap by 0.16 eV.", "As the Fermi level rises through the gap, the defect's charge goes from +1 to 0. (+1/0) lies 1.05 eV above the valence-band top and 0.10 eV below the conduction-band bottom. No negative state was found to be stable in the gap (though the crossing (0/−1) lies only 0.18 eV inside the conduction band).", "Counting from the valence-band top, the study from r²SCAN+rVV10's energies, in the same gap, has (+1/0) at 0.95 eV; (0/−1) at 1.14 eV.", "At a charge of +1, it has 6 Te at 2.78 to 3.01 Å, where Sc had 6 Te at 2.84 to 3.00 Å. At a charge of 0, with one unpaired electron and 55% of the atoms' spin on one Zr, it has 6 Te at 2.83 to 3.02 Å, where Sc had 6 Te at 2.84 to 3.00 Å.", "The remaining notes are on the crystal's structure and ground state.", "The ground state's band edges weren't searched for again with spin–orbit coupling, so its gap with that may be too wide."]}, "run_times": {"this_property": ["Our DFT code, r²SCAN single point, 2 runs (20 atoms): 11 s (16 k-points) and 35 s (60 k-points) on 4 vCPUs.", "Our DFT code, r²SCAN single point with band energies, 2 runs (20 atoms, 48 k-points): 9 s (bands at 12 k-points) and 27 s (bands at 75 k-points) on 16 vCPUs (AMD EPYC).", "Our DFT code, r²SCAN single point with band energies (20 atoms, 32 k-points, bands at 4 k-points): 28 s on 4 vCPUs (Intel Xeon 6975P-C).", "Our DFT code, HSE06 single point with band energies (20 atoms, 24 k-points, bands at 5 k-points): 6.2 min on 32 vCPUs (AMD EPYC).", "Our DFT code, r²SCAN DFPT Γ-point phonons, permittivity and Born charges with their ground state (20 atoms, 48 k-points, 180-point k-mesh for the density and further k-points of its own for the field's response): 19 s on one H100 GPU.", "Our DFT code, r²SCAN DFPT Γ-point phonons with their ground state (20 atoms, 144 k-points): 6.0 min on 16 vCPUs (AMD EPYC).", "pydefect, finite-size charge corrections, 29 runs: 2 to 3 s each on 4 vCPUs, summing to 76 s.", "Its runs, timed or not, include those on the perfect crystal, and the semilocal search for the defect's structures."]}}